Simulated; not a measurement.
{"formula": "C8H20N6NiS2", "space_group": "P-1", "property": "electric field gradients and quadrupole couplings", "method": {"name": "r²SCAN+rVV10", "program": "our DFT code", "known_error": "In our tests on 74 crystals, 83 quadrupole couplings of various elements lay typically 10% from the measured ones, and within 25% four times in five, though small ones can be far off."}, "notes": ["The gradients are for atoms at rest. Vzz is the tensor's principal value of largest size. A coupling is the size of eQVzz/h, for the isotope's tabulated quadrupole moment Q (Stone, IAEA, INDC(NDS)-0833, 2021). A site's number counts its element's sites in the structure's order.", "The gradient at Ni is less sure than the known error says. In our repeats of gradients over 0.3 × 10²¹ V/m² that passed our other checks, our DFT code's and VASP's sizes differed by over a quarter at 17 of 48 sites of Ni and 12 of 44 of Ir, against 4% of all others.", "Our tests had no ²H, and no ¹⁴N in a molecule. Where water or a CH₃, NH₃ or NH₄ group turns, a measured coupling is an average, and can be far smaller."], "caution": "Some of these results are doubtful; see the notes after them.", "values": {"sites": {"Ni": {"Vzz_1e21_V_per_m2": -16.8, "asymmetry": 0.83, "isotope": "61Ni", "quadrupole_coupling_size_MHz": 66.0, "highest_NQR_line_MHz": 36.6}, "C1": {"Vzz_1e21_V_per_m2": 3.28, "asymmetry": 0.12}, "C2": {"Vzz_1e21_V_per_m2": 3.26, "asymmetry": 0.12}, "C3": {"Vzz_1e21_V_per_m2": 2.89, "asymmetry": 0.07}, "C4": {"Vzz_1e21_V_per_m2": 2.23, "asymmetry": 0.56}, "N1": {"Vzz_1e21_V_per_m2": -6.4, "asymmetry": 0.66, "Vzz_axis": "at 79° to its shortest bond (to N)", "isotope": "14N", "quadrupole_coupling_size_MHz": 3.16, "highest_NQR_line_MHz": 2.89}, "N2": {"Vzz_1e21_V_per_m2": 10.2, "asymmetry": 0.12, "Vzz_axis": "towards a neighbouring N", "isotope": "14N", "quadrupole_coupling_size_MHz": 5.03, "highest_NQR_line_MHz": 3.93}, "N3": {"Vzz_1e21_V_per_m2": -9.13, "asymmetry": 0.37, "Vzz_axis": "at 79° to the line to its nearest atom, an H", "isotope": "14N", "quadrupole_coupling_size_MHz": 4.51, "highest_NQR_line_MHz": 3.8}, "H1": {"Vzz_1e21_V_per_m2": 2.79, "asymmetry": 0.07, "isotope": "2H", "quadrupole_coupling_size_MHz": 0.193, "highest_NQR_line_MHz": 0.148}, "H2": {"Vzz_1e21_V_per_m2": 2.72, "asymmetry": 0.07, "isotope": "2H", "quadrupole_coupling_size_MHz": 0.188, "highest_NQR_line_MHz": 0.144}, "H3": {"Vzz_1e21_V_per_m2": 2.81, "asymmetry": 0.07, "isotope": "2H", "quadrupole_coupling_size_MHz": 0.194, "highest_NQR_line_MHz": 0.149}, "H4": {"Vzz_1e21_V_per_m2": 2.59, "asymmetry": 0.07, "isotope": "2H", "quadrupole_coupling_size_MHz": 0.179, "highest_NQR_line_MHz": 0.137}, "H5": {"Vzz_1e21_V_per_m2": 2.74, "asymmetry": 0.07, "isotope": "2H", "quadrupole_coupling_size_MHz": 0.19, "highest_NQR_line_MHz": 0.146}, "H6": {"Vzz_1e21_V_per_m2": 2.78, "asymmetry": 0.07, "isotope": "2H", "quadrupole_coupling_size_MHz": 0.192, "highest_NQR_line_MHz": 0.147}, "H7": {"Vzz_1e21_V_per_m2": 2.76, "asymmetry": 0.08, "isotope": "2H", "quadrupole_coupling_size_MHz": 0.191, "highest_NQR_line_MHz": 0.147}, "H8": {"Vzz_1e21_V_per_m2": 2.69, "asymmetry": 0.06, "isotope": "2H", "quadrupole_coupling_size_MHz": 0.186, "highest_NQR_line_MHz": 0.142}, "H9": {"Vzz_1e21_V_per_m2": 2.76, "asymmetry": 0.24, "isotope": "2H", "quadrupole_coupling_size_MHz": 0.191, "highest_NQR_line_MHz": 0.154}, "H10": {"Vzz_1e21_V_per_m2": 2.75, "asymmetry": 0.07, "isotope": "2H", "quadrupole_coupling_size_MHz": 0.19, "highest_NQR_line_MHz": 0.146}, "S": {"Vzz_1e21_V_per_m2": 18.6, "asymmetry": 0.35, "isotope": "33S", "quadrupole_coupling_size_MHz": 31.2, "highest_NQR_line_MHz": 15.9}}}, "structure": {"cell": {"a": 5.578, "b": 7.397, "c": 7.882, "alpha": 90.24, "beta": 93.1, "gamma": 95.39}, "sites": [["Ni", "1a", 0, 0, 0], ["C", "2i", 0.1161, 0.1432, 0.684], ["C", "2i", 0.1691, 0.6922, 0.1713], ["C", "2i", 0.3266, 0.6171, 0.6731], ["C", "2i", 0.3606, 0.1275, 0.273], ["N", "2i", 0.0944, 0.8749, 0.2077], ["N", "2i", 0.2914, 0.9619, 0.3159], ["N", "2i", 0.4823, 0.7716, 0.6193], ["H", "2i", 0.0182, 0.6067, 0.112], ["H", "2i", 0.0664, 0.2119, 0.5665], ["H", "2i", 0.1643, 0.0084, 0.6533], ["H", "2i", 0.1618, 0.657, 0.7271], ["H", "2i", 0.2271, 0.6312, 0.2909], ["H", "2i", 0.2683, 0.2194, 0.7517], ["H", "2i", 0.2771, 0.5268, 0.5642], ["H", "2i", 0.3181, 0.7059, 0.087], ["H", "2i", 0.4206, 0.8394, 0.5144], ["H", "2i", 0.4223, 0.5411, 0.769], ["S", "2i", 0.2489, 0.225, 0.0879]], "relaxed_in": "r²SCAN+rVV10", "starting_structure": "a measured one from the Crystallography Open Database"}, "ground_state": {"method": "r²SCAN+rVV10", "program": "our DFT code", "energy_above_hull_meV_per_atom": 200, "magnetic_order": "none"}, "notes_on_the_results": {"notes": ["By Löwdin's projections, N1's p orbital along the axis of Vzz holds 1.48 electrons, and the two across it 1.13 each on average; N2's p orbital along the axis of Vzz holds 0.97 electrons, and the two across it 1.46 each on average; N3's p orbital along the axis of Vzz holds 1.66 electrons, and the two across it 1.22 each on average. These counts move charge from anions to cations, so they compare only between sites with like neighbours, and to about 0.03 electron. In our tests such counts followed large changes of a gradient, but not always those of about 10%.", "Where the asymmetry is near 1, Vzz's sign and axis say little.", "The remaining notes are on the crystal's structure and ground state.", "Its volume ends 6% smaller than in the measured structure from which it began. The calculation leaves out thermal and zero-point expansion.", "In our tests on crystals of molecules, so narrow a gap in r²SCAN+rVV10 was typically 40 to 50% narrower than HSE06's."]}, "run_times": {"this_property": ["Our DFT code, r²SCAN+rVV10 single point with electric field gradients (37 atoms, 126 k-points): 15 s on 16 vCPUs (AMD EPYC).", "Our DFT code, r²SCAN+rVV10 single point (37 atoms, 126 k-points): 28 s on 16 vCPUs (AMD EPYC).", "Together these used 11 vCPU-minutes."]}}